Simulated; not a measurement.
{"formula": "NbS2Cl2", "space_group": "C2/m", "property": "a calculation that gave no result", "of": "relaxed structure and ground state", "method": {"name": "AM05", "program": "VASP 6.6.1", "in_general": "The crystal is relaxed with density functional theory in VASP, a plane-wave PAW code, using AM05, a GGA functional, with spin. DFT starts from a learned potential's guess (PET-MAD or PET-OMat) where that lies near the starting structure, and from the starting structure too where the guess goes far. A few collinear magnetic orders are tried wherever a moment survives, and the relaxation keeps the starting symmetry unless such an order lowers it. All this is at 0 K, for perfectly ordered crystals, without zero-point energy, spin–orbit coupling, a Hubbard U or long-range dispersion forces. VASP gives the energies, forces and stresses, and our own optimiser moves the atoms and the cell, with the stress corrected for the finite cutoff."}, "notes": ["Its times may leave out other runs that it had begun."], "structure": {"relaxed_in": null, "starting_structure": "a measured one from the Crystallography Open Database", "before_relaxation": {"space_group": "C2/m", "cell": {"a": 6.278, "b": 11.091, "c": 6.693, "beta": 111.06}, "sites": [["Nb", "4g", 0, 0.1295, 0], ["S", "4i", 0.1468, 0, 0.3242], ["S", "4i", 0.3441, 0, 0.1477], ["Cl", "8j", 0.2214, 0.2077, 0.7653]]}}, "notes_on_the_results": {"notes": ["The electrons did not reach self-consistency."]}, "run_times": {"this_calculation": ["VASP, AM05 single point (10 atoms, 3×3×3 k-mesh, spin-polarised, light settings): 46 s on 16 vCPUs (AMD EPYC).", "The learned potential PET-OMat, finite-difference Hessian to precondition DFT's relaxation, 4 runs (10 atoms): 9 to 12 s each on 4 vCPUs, summing to 41 s.", "VASP, AM05 relaxation, 3 runs (10 atoms): from 5.6 min (3×3×3 k-mesh, 14 steps) to 13 min (18 k-points, 7 steps) on 16 vCPUs (Intel Xeon), summing to 25 min.", "VASP, AM05 relaxation, with its SCF unconverged, 2 runs (10 atoms, 12 k-points): 5.2 to 7.0 min each on 16 vCPUs (Intel Xeon).", "VASP, check of an input that wasn't run, unfinished: 1 s on 16 vCPUs (Intel Xeon).", "Together these used 10 vCPU-hours."]}}